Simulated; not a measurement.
{"formula": "VOBr2", "space_group": "Immm", "property": "refractive index and optical absorption", "method": {"name": "r²SCAN+U+rVV10 by independent particles, moved to HSE06's gap, without excitons, local fields, phonons or spin–orbit coupling", "program": "dft", "known_error": "We have no test on magnets, and in our tests on 54 other crystals with direct gaps over 1.2 eV, it missed the refractive index measured below the gap by 3% on average."}, "notes": ["HSE06 can hold up moments and open a false gap in a compound that is really a metal, as many with one d electron or a mixed valence are.", "The onsets share the error of HSE06's gap. In our tests on seven magnetic oxides of Ti or V, HSE06's gap was 0.9 to 2.2 eV wider than the measured one.", "Coordinates of k are in the reciprocal axes of the conventional cell.", "The remaining notes are on the crystal's structure and ground state.", "A real form can lie above another if it is made at high pressure or temperature. DFT can also misrank two forms, as r²SCAN puts rutile above anatase, and hcp Co above bcc.", "In our tests on five chlorides and bromides, the gap in r²SCAN with a U was up to 1.5 eV too narrow.", "r²SCAN+U+rVV10 can choose the wrong magnetic order, or give one to a crystal that really has none.", "A U can give moments to a compound with one d electron that really has none, as it does the metal SrVO₃, and VO₂, whose ions really pair."], "caution": "Some of these results are doubtful; see the notes after them.", "structure": {"cell": {"a": 3.587, "b": 3.651, "c": 12.743}, "sites": [["V", "2a", 0, 0, 0], ["O", "2b", 0, 0.5, 0.5], ["Br", "4j", 0.5, 0, 0.3606]], "relaxed_in": "r²SCAN+U+rVV10 (U = 1 eV on V)", "starting_structure": "a calculated one from the Materials Project"}, "values": {"refractive_index_at_long_wavelengths": 2.82, "electronic_permittivity": 7.96, "refractive_index_at_589_nm": 3.24, "refractive_index_at_589_nm_by_polarisation": {"along a": 4.25, "along b": 2.4, "along c": 2.81}, "birefringence_at_long_wavelengths": 0.886, "birefringence_at_589_nm": 1.844, "abbe_number": null, "onset_of_direct_absorption_at_1_per_μm_eV": 1.1, "onset_above_band_gap_eV": 0.02, "onset_of_direct_absorption_at_10_per_μm_eV": 1.63, "direct_absorption_at_589_nm_per_μm": 23, "efficiency_of_an_ideal_solar_cell_0.5_μm_thick_by_direct_absorption_percent": 31.7}, "ground_state": {"method": "r²SCAN+U+rVV10", "program": "dft", "energy_above_hull_meV_per_atom": 26, "magnetic_order": "ferromagnetic", "kind_of_order_is_decided_in_this_method": false}, "notes_on_the_results": {"notes": ["Every transition is moved up by 0.70 eV, which makes the least direct gap 1.10 eV, as in HSE06. The band gap in HSE06 is 1.08 eV, and without phonons nothing is absorbed between the two.", "The transition across r²SCAN+U+rVV10's least direct gap, at a point near k = (0, 0.51, 0.12), is weak: its Kane energy 2|p|²/m is 0.38 eV, as a mean over polarisations (0.00 along a, 1.1 along b and 0.00 along c). The first transition at that point whose mean Kane energy is 1 eV or more lies 1.02 eV higher.", "Some polarisation reaches 1 per μm at 1.10 eV, and at 1.83 eV all of them do, a spread of 0.73 eV. By axis, it is first reached at 1.26 eV along a, 1.10 eV along b and 1.83 eV along c.", "Up to 8 eV, the mean ε₂, smoothed, has peaks of 8.7 at 2.3 eV, 5.4 at 3.5 eV, 6.1 at 5.0 eV and 4.7 at 6.2 eV.", "Light of 589 nm lies above the direct gap, so the index there is the real part of a complex one, which we haven't tested and which can change fast with the wavelength. The mean index doesn't rise from 656 nm to 486, where it is 3.21 and 2.13, so it has no Abbe number.", "Sunlight (AM1.5G) offers 44.7 mA/cm² above the band gap of 1.08 eV, of which a film 500 nm thick on a mirror, with no reflection at its front, absorbs 43.9. With only the radiative loss of a perfect absorber with that gap, a film's efficiency would be 31.7%. That is as uncertain as the absorption near the edge.", "The shift exceeds the gap that it corrects, so the strength of the absorption near the edge is uncertain. Where that absorption is strong, the index is uncertain too, even at long wavelengths. In a magnet one shift for all transitions is crude, and those within an ion's own shell, which colour many such crystals, are missing. Local fields would lower the index and the absorption most for light polarised perpendicular to its layers. In our tests on four layered semiconductors, that index less the one within the layers was 0.2 to 0.6 too high, so a large birefringence may be half the real one, and a small one many times too small or of the wrong sign.", "The remaining notes are on the crystal's structure and ground state.", "The crystal lies 26 meV per atom above another structure of this formula, one built by analogy with a form of NbOBr₂, in space group Imm2.", "The magnetic order is undecided, since the lowest states are too close to rank with confidence."]}, "run_times": {"this_property": ["HSE06 single point with band energies (4 atoms, 128 k-points, bands at 4 k-points, spin-polarised): 21 s on 16 vCPUs (AMD EPYC).", "r²SCAN+U+rVV10 single point with independent-particle optics, 2 runs (4 atoms, 480 k-points, spin-polarised): 42 s (1 k-point for the optics, 11 empty bands) and 4.7 min (22 empty bands) on 4 vCPUs (AMD EPYC).", "Together these used 27 vCPU-minutes."]}}